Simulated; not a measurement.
{"material": "amorphous Al₉₃Ta₇ oxide", "family": "amorphous high-κ oxides", "design": {"base": "Al", "second": "Ta", "second_percent": 7, "third": null, "third_percent": 0, "fourth": null, "fourth_percent": 0, "nitrogen": 0}, "nominal_atomic_percent": {"Al": 36.19, "O": 61.09, "Ta": 2.72}, "method": "The learned potential PET-MAD-S 1.6 cooled 6 melts of about 101 atoms (starting temperature 3200 to 3600 K) at 70 to 79 K/ps, with its pressure corrected to DFT's, to 45% of their starting temperature, and then to 300 K in a few ps. r²SCAN+rVV10 then relaxed each glass's atoms and volume at 0 K. Springs kept the hot anions from pairing. So fast a quench leaves more disorder than a real glass has, and the composition may really crystallise or unmix. VASP then calculated the cells in r²SCAN+rVV10 at one k-point, without spin. A cell counts as relaxed if no force is over 0.15 eV/Å. A learned potential proposes how the ions follow a strain or a field, and directions in which it slides are pinned. That can leave one cell's modulus a fifth too high. The moduli are Voigt's averages, an upper bound. Neighbours are counted within 1.32 times the cation's usual distance to its three nearest anions, and their means are over the cations. The mean bond length averages each kind of bond's median. The formation energy is from the elements' crystals and molecules, whose runs had their own cutoff and k-meshes, with no correction. The electrons' responses are plain r²SCAN's. The spectrum is of independent electrons on a finer mesh, with the empty bands raised by HSE06's shift. Tauc's line is fitted where α is 30,000 to 200,000 per cm, and no gap is given where it ends well below the cells' lowest transitions. The index is at 633 nm, from ε∞ in a finite field, with that spectrum's dispersion.", "check_against_measurements": {"summary": "Against measurements on dense films and bulk glasses of oxides and oxynitrides, this method's mean error, and its root-mean-square error in a change, were: density 1% low and 5% (45 cases); Young's modulus 18% low and 21% (29 cases); index 1% high and 3% (34 cases); dielectric constant κ 3% low and 37% (76 cases); Tauc gap 13% low and 23% (31 cases, and 1 with no value). Over amorphous materials of all sorts, they were 1% high and 2% for 50 bond lengths, and 1% high and 13% for 53 coordination numbers. No formation energy or thermal conductivity was compared.", "properties": {"density": {"bar": "met", "least_change_taken_as_resolved": "12%"}, "Young's modulus": {"bar": "missed, with an error in a change of 21% (23% among films), against a bar of 11% and 64% for predicting no change", "least_change_taken_as_resolved": "26%"}, "refractive index": {"bar": "missed, with an error in a change of 4.1% among films, against a bar of 3.5% and 19% for predicting no change", "least_change_taken_as_resolved": "7%"}, "dielectric constant κ": {"bar": "missed, with an error in a change of 37% (45% among films), against a bar of 15% and 90% for predicting no change", "least_change_taken_as_resolved": "57%"}, "Tauc gap": {"bar": "missed, with an error in a change of 23%, against a bar of 9% and 39% for predicting no change", "least_change_taken_as_resolved": "26%"}, "mean bond length": {"bar": "missed, with an error in a change of 2.7% among films, against a bar of 2% and 22% for predicting no change", "least_change_taken_as_resolved": "4%"}, "mean coordination number": {"bar": "missed, with an error in a change of 13% (15% among films), against a bar of 10% and 69% for predicting no change", "least_change_taken_as_resolved": "17%"}}}, "density_g_per_cm3": {"mean": 3.702, "standard_error": 0.04, "cells": 6}, "youngs_modulus_gpa": {"mean": 148.958, "standard_error": 5.667, "cells": 5}, "refractive_index": {"mean": 1.711, "standard_error": 0.002, "cells": 4}, "static_dielectric_constant": {"mean": 9.02, "standard_error": 0.129, "cells": 4}, "tauc_gap_ev": {"mean": 5.394, "standard_error": 0.177, "cells": 4}, "mean_coordination": {"mean": 4.648, "standard_error": 0.025, "cells": 6}, "mean_bond_length_angstrom": {"mean": 1.826, "standard_error": 0.002, "cells": 6}, "formation_energy_ev_per_atom": {"mean": -3.203, "standard_error": 0.003, "cells": 6}, "reuss_lower_bound_on_youngs_modulus_gpa": 134.131, "neighbours": {"Al": {"O": {"number": 4.548, "median_distance_angstrom": 1.807}}, "O": {"Al": {"number": 2.685, "median_distance_angstrom": 1.807}, "Ta": {"number": 0.272, "median_distance_angstrom": 2.007}}, "Ta": {"O": {"number": 5.941, "median_distance_angstrom": 2.007}}}, "spectrum": {"note": "Near and below the gap it includes the defect states that so fast a quench leaves.", "photon_energy_ev": [4.4, 4.9, 5.4, 5.9, 6.4, 6.9, 7.4, 7.9, 8.4], "epsilon_2": [0.002, 0.008, 0.017, 0.098, 0.4, 0.783, 1.139, 1.353, 1.415]}, "notes_on_the_results": {"remarks": ["Cell 3 gave no elastic constants. They came out unstable, which this method's noise can cause.", "HSE06's highest filled and lowest empty levels at Γ, which may be a defect's, lie 5.76, 5.46, 5.42, 4.42 eV apart in the cells. It puts the six levels on each side of the gap 1.19 eV further apart, on average, than r²SCAN does.", "Tauc's line is fitted to the cells' mean r²SCAN spectrum of independent electrons, raised by that much, where α is 30,000 to 200,000 cm⁻¹. α first reaches 10,000 cm⁻¹ at 5.80 eV and 100,000 cm⁻¹ at 6.70 eV.", "The cells' own indices are 1.708, 1.711, 1.708, 1.718, and those cells' mean density is 3.676 g/cm³."]}, "run_times": ["melt and quench on the learned potential PET-MAD-S 1.6 (with VASP's single points, to correct its pressure), 6 runs (97 to 103 atoms): 5,509 to 10,292 s each on 4 vCPUs (AMD EPYC).", "r²SCAN+rVV10 relaxation in VASP, 6 runs (97 to 103 atoms): 260 to 700 s each on 16 vCPUs (AMD EPYC, Intel Xeon).", "r²SCAN response to a field in VASP, 4 runs (97 to 103 atoms): 868 to 1,444 s each on 16 vCPUs (AMD EPYC).", "r²SCAN+rVV10 force constants in VASP, 4 runs (97 to 103 atoms): 431 to 702 s each on 16 vCPUs (AMD EPYC, Intel Xeon).", "r²SCAN+rVV10 elastic constants in VASP, 5 runs (98 to 103 atoms): 509 to 1,258 s each on 16 vCPUs (AMD EPYC, Intel Xeon).", "HSE06 levels in VASP, 4 runs (97 to 103 atoms): 111 to 157 s each on 16 vCPUs (AMD EPYC, Intel Xeon).", "r²SCAN optical spectrum in VASP, 4 runs (97 to 103 atoms): 358 to 531 s each on 16 vCPUs (AMD EPYC, Intel Xeon).", "r²SCAN+rVV10 elastic constants in VASP, with no result: 653 s on 16 vCPUs (AMD EPYC)."]}